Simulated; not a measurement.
{"formula": "Ni2Zn3Si", "space_group": "Fd-3m", "property": "orbital make-up of the electronic states", "method": {"name": "r²SCAN, with Löwdin's projections of the states", "program": "our DFT code", "known_error": "In our tests on 61 crystals, our DFT code and VASP agreed within 0.05 eV on a centre and 1 point on a share nine times in ten, but another choice of orbitals often changes a share by 10 to 60% of itself, and typically moves a centre by 0.1 eV, or by 0.3 for an early metal's d and 0.7 for a metal's p."}, "notes": ["Our DFT code projects the states on free atoms' orbitals, made orthogonal by Löwdin's method, and our own script averages over energy, so counts and shares are approximate.", "A shell's centre is the mean energy of the middle 80% of its filled states, over all its element's atoms, and its marks are the means around their 10% and 90% points. Its count includes its share of the bonds, so a formally empty shell has one too.", "In our tests against measurement (in arXiv:1505.05245 and arXiv:2007.11150), r²SCAN put the d states of Zn and Cd 1.6 to 3.2 eV too high.", "Energies are from the Fermi level, and states are counted down to −12 eV, or −17 for Zn 3d and Si 3p. A shell may have gaps between its marks, so its centre is a mean and needn't be a level. Weight in a distant band can pull a mark far out, and the centre too.", "Densities of states are of both spins, and are converged to about 5%, except beside narrow peaks and in dips. Those at the Fermi level are averaged over about 0.1 eV, so beside a steep edge they take in its tail.", "The rest of the states lies in shells that aren't named, such as most elements' outer s, or in no orbital, as between the atoms. Most metals' empty p shells aren't projected on, so their neighbours' counts and shares take in part of that weight."], "values": {"filled_shells": {"Ni 3d": {"electrons_per_atom": 9.0, "centre_eV": -2.49, "lower_mark_eV": -4.4, "upper_mark_eV": -1.2}, "Zn 3d": {"electrons_per_atom": 10.0, "centre_eV": -7.7, "lower_mark_eV": -8.2, "upper_mark_eV": -7.1}, "Si 3p": {"electrons_per_atom": 3.5, "centre_eV": -4.95, "lower_mark_eV": -8.4, "upper_mark_eV": -1.2}}, "states_at_the_fermi_level_per_eV_per_atom": 0.28, "mean_states_per_eV_per_atom_in_ranges_from_the_fermi_level": {"−1.5 to 0 eV": 0.42, "−0.3 to 0 eV": 0.35, "0 to 0.3 eV": 0.28, "0 to 1.5 eV": 0.23}, "shares_at_the_fermi_level_percent": {"Ni 3d": 41, "Si 3p": 22, "Zn 3d": 1, "the rest": 36}, "states_at_the_fermi_level_per_eV_per_atom_of_its_element": {"Ni 3d": 0.34, "Zn 3d": 0.008, "Si 3p": 0.37}}, "structure": {"origin_choice": 2, "cell": {"a": 10.591}, "sites": [["Ni", "32e", 0.2113, 0.2113, 0.2113], ["Zn", "48f", 0.4377, 0.125, 0.125], ["Si", "16c", 0, 0, 0]], "relaxed_in": "r²SCAN", "starting_structure": "a calculated one from the Materials Project"}, "ground_state": {"method": "r²SCAN", "program": "our DFT code", "energy_above_hull_meV_per_atom": 0, "magnetic_order": "none"}, "notes_on_the_results": {"notes": ["Within 1.5 eV of the Fermi level the density of states, per eV and atom and averaged over about 0.1 eV, is highest (0.66) at the lower end of that range. Within 1.5 eV of the Fermi level it is lowest (0.050) at +0.75 eV."]}, "run_times": {"this_property": ["Our DFT code, r²SCAN single point with density of states (24 atoms, 6×6×6 k-mesh, 11×11×11 k-mesh for the density of states): 24 s on 16 vCPUs (AMD EPYC)."]}}